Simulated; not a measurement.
{"formula": "Cs3TlNp2O9", "space_group": "P-3m1", "property": "refractive index and optical absorption", "method": {"name": "r²SCAN by independent particles, moved to HSE06's gap, without excitons, local fields, phonons or spin–orbit coupling", "program": "dft", "known_error": "In our tests on 54 crystals with direct gaps over 1.2 eV, it missed the refractive index measured below the gap by 3% on average, while Abbe numbers were about a quarter too high, and absorption near the edge was often only half the measured."}, "notes": ["The onsets share the error of HSE06's gap. In our three tests on gaps that end in an empty f level, HSE06 without spin–orbit coupling lay 0 to 1.1 eV above the measured optical gap.", "The remaining notes are on the crystal's structure and ground state.", "The ground state's two gaps alone don't show whether spin–orbit coupling has inverted the bands.", "Where empty 5f levels set the gap, that in r²SCAN can be far narrower than a hybrid functional's, and we haven't tested it against measurement.", "With spin–orbit coupling a gap in r²SCAN is usually too narrow, unless the bands are inverted, so it needn't be nearer the real one than the gap without."], "caution": "Some of these results are doubtful; see the notes after them.", "values": {"refractive_index_at_long_wavelengths": 2.21, "electronic_permittivity": 4.9, "refractive_index_at_589_nm": 2.35, "refractive_index_at_589_nm_by_polarisation": {"across c": 2.35, "along c": 2.36}, "birefringence_at_long_wavelengths": 0.006, "birefringence_at_589_nm": 0.014, "abbe_number": null, "onset_of_direct_absorption_at_1_per_μm_eV": 2.8, "onset_above_band_gap_eV": 0.58, "onset_of_direct_absorption_at_10_per_μm_eV": 3.15, "direct_absorption_at_589_nm_per_μm": 0, "efficiency_of_an_ideal_solar_cell_0.5_μm_thick_by_direct_absorption_percent": 6.7}, "structure": {"cell": {"a": 6.378, "c": 7.997}, "sites": [["Cs", "1a", 0, 0, 0], ["Cs", "2d", "1/3", "2/3", 0.3519], ["Tl", "1b", 0, 0, 0.5], ["Np", "2d", "1/3", "2/3", 0.8569], ["O", "3e", 0.5, 0, 0], ["O", "6i", 0.192, 0.808, 0.7163]], "relaxed_in": "r²SCAN", "starting_structure": "a calculated one from the Alexandria database"}, "ground_state": {"method": "r²SCAN", "program": "dft", "energy_above_hull_meV_per_atom": 119, "magnetic_order": "none"}, "notes_on_the_results": {"notes": ["Every transition is moved up by 1.47 eV, which makes the least direct gap 2.22 eV, as in HSE06. That is also its band gap.", "The transition across r²SCAN's least direct gap, at A, is forbidden or nearly so: its Kane energy 2|p|²/m is under 0.01 eV. The first transition at that point whose mean Kane energy is 1 eV or more lies 1.40 eV higher.", "Direct absorption that is under 1 per μm, but can still matter in a thick piece, begins at the least direct gap of 2.22 eV.", "Some polarisation reaches 1 per μm at 2.77 eV, and at 2.89 eV all of them do, a spread of 0.12 eV. By axis, it is first reached at 2.77 eV across c and 2.89 eV along c.", "Up to 9 eV, the mean ε₂, smoothed by 0.1 eV, has 5 peaks, of which the lowest in energy and the most prominent are 5.9 at 4.2 eV, 5.0 at 5.2 eV, 4.5 at 6.3 eV and 4.8 at 8.1 eV.", "The mean index rises by 0.1264 from 656 to 486 nm, for an Abbe number of 10.7, which doesn't count, since the crystal absorbs at or near those wavelengths.", "Sunlight (AM1.5G) offers 10.3 mA/cm² above the band gap of 2.22 eV, of which a film 500 nm thick on a mirror, with no reflection at its front, absorbs 3.9. With only the radiative loss of a perfect absorber with that gap, a film's efficiency would be 6.7%. That is as uncertain as the absorption near the edge.", "The shift exceeds the gap that it corrects, so the strength of the absorption near the edge is uncertain. With an empty 5f shell, the real absorption can begin far under HSE06's gap. UO₃'s begins about 1 eV under it (Wei et al., Chem. Sci. 16, 6744, 2025), and uranyl salts absorb from 2.5 eV (Skrodzki et al., Sci. Rep. 8, 11629, 2018), though our HSE06 gives UO₂F₂ a gap of 5.0 eV. If p, d or f levels of Tl and Np form a band edge, spin–orbit coupling mixes them, which can brighten a weak or forbidden transition, though not one that parity forbids, and can shrink the spread between polarisations. r²SCAN misplaces the f levels of Np, so the transitions from or to them are unreliable.", "Spin–orbit coupling, which is left out, narrows the least direct gap by 0.38 eV, and may move the onsets by as much. The absorption at 589 nm could then be much stronger. A solar cell's efficiency could be far from this one."]}, "run_times": {"this_property": ["HSE06 single point (15 atoms, 72 k-points): 36 s on 16 vCPUs (AMD EPYC).", "r²SCAN single point with independent-particle optics, 2 runs (15 atoms, 144 k-points): 41 s (1 k-point for the optics, 45 empty bands) and 23 min (80 empty bands, k·p interpolation between the k-points) on 4 vCPUs (Intel Xeon).", "Together these used 1.7 vCPU-hours."]}}